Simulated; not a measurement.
{"formula": "Hf2Mo3Si", "space_group": "P6_3/mmc", "property": "Bader charges", "method": {"name": "r²SCAN, with Bader's analysis of the density", "program": "our DFT code", "known_error": "In our tests on over 100 crystals, our DFT code's and VASP's mean charges of an element differed by 0.01 e in the median, and by about 0.3 e at most, in perchlorates, where our DFT code's match a calculation with all the electrons."}, "notes": ["A Bader charge is not an oxidation state: in a salt it's usually smaller, and in an alloy it also counts how the atoms share the space.", "Our own script averages the atoms' charges, and gives any maximum of the density on a bond between two like atoms of a non-metal or metalloid to those atoms.", "Electrons between the atoms, as in an electride, count as an atom's unless the density has a maximum there.", "The values leave out spin–orbit coupling."], "values": {"mean_charges_e": {"Hf": 1.35, "Mo": -0.58, "Si": -0.97}, "mean_basin_volumes_Å3": {"Hf": 14.8, "Mo": 18.5, "Si": 17.7}}, "structure": {"cell": {"a": 5.259, "c": 8.597}, "sites": [["Hf", "4f", "1/3", "2/3", 0.0634], ["Mo", "6h", 0.8292, 0.6584, 0.25], ["Si", "2a", 0, 0, 0]], "relaxed_in": "r²SCAN", "starting_structure": "a calculated one from the Materials Project"}, "ground_state": {"method": "r²SCAN", "program": "our DFT code", "energy_above_hull_meV_per_atom": 88, "magnetic_order": "none"}, "run_times": {"this_property": ["Our DFT code, r²SCAN single point with Bader charges (12 atoms, 600 k-points): 47 s on 4 vCPUs (Intel Xeon)."]}}